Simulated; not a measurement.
{"step": "SiCl2F* → SiCl2* + F*", "face": "ZrSi₂(021)", "about": "Part of a network of reactions for the thermal atomic layer deposition of ZrSi2 on itself. The slab was cut from the crystal at rev-vdW-DF2's lattice (a = 3.698, b = 14.789, c = 3.674 Å), and is 8.9 Å thick, with its lowest 56% of atoms held and Si outermost. In rev-vdW-DF2 it had the lowest surface energy, by only 2.8%, of 36 endings of 9 low-index faces that aren't polar, each in its smallest cell, at chemical potentials midway between those of the film's equilibria with its two neighbouring solids. In rev-vdW-DF2's tests of this slab with Cl, CO and an adatom, a finer k-mesh than the energies' moved an energy of adsorption by up to 0.02 eV (1.3%), a wider cell (where the site was the same) by 0.03 eV (2.3%), and more held layers by 0.10 eV (7.1%), where the percentages are of those energies' mean size. By rev-vdW-DF2's static energies this ending would take up more Si even at the film's Si-poor limit, so a lone fragment here binds to a face that would probably be partly covered.", "method": "Plane-wave PAW DFT in our DFT code. rev-vdW-DF2 made the structures and vibrations, from starts that learned potentials proposed, and r²SCAN+rVV10, optB88-vdW and RPBE are single points on those structures. optB88-vdW is close kin to rev-vdW-DF2, so their agreement shows little, and RPBE has no dispersion, so it binds large fragments too weakly. A star marks what is adsorbed. Each fragment is alone in its cell on a clean face, where a film that grows is crowded and rough. Energies are electronic, with no zero-point energy unless they say so. The slab is Zr18Si36, with its lowest 30 atoms held, in a cell of 0.92 nm² by 25 Å, with a dipole correction. Its k-mesh is 2×2 shifted for structures and 3×3 for energies, which are extrapolated from a Gaussian smearing of 0.2 eV. Each energy had a search for lower electronic states. rev-vdW-DF2's also tested for a magnet, and the other methods have spin only where it found one. Wavenumbers are with the slab held still, so by the reduced mass the stretch of a bond to one of its atoms is too low, by up to about half where that atom is much the lighter. Reactants and products are each at their lowest found, and apart, from runs that aren't among those timed here. Atoms count as bonded within 1.22 times the sum of their covalent radii plus 0.1 Å, and hollows of different stacking aren't told apart.", "search": "The learned potential PET-MAD began 18 scans and 40 guesses with the bonds half made, and refined the lowest, which it also tried at 24 other places. Another learned potential climbed from 32 copies of the lowest tops. DFT tried 4 of the lowest paths, and a lower one may exist. Moves between sites and conformers are taken to be faster than the step. One calculator jumped between all these structures, which is the likely cause of any warning on its trajectory's energy.", "known_errors": ["Against 15 barriers of small molecules on Ru, Rh, Ir and NiAl, derived from measurements (three are those of functionals that match molecular beams, one of them RPBE), the mean absolute error was 0.41 eV (46% of the mean size) in rev-vdW-DF2, 0.50 (55%) in r²SCAN+rVV10, 0.35 (39%) in optB88-vdW and 0.16 (18%) in RPBE. On average rev-vdW-DF2 put the 7 from the gas 0.56 eV (77%) too low, the 5 splittings on the surface 0.29 eV (31%) too low and the 3 recombinations 0.28 eV (22%) too high. In rev-vdW-DF2, 29 differences between them of over 0.2 eV (0.87 on average) were 58% off, and 86% had the right sign. So rev-vdW-DF2 missed our pass mark (0.2 eV and 25%, with differences under 50% off and 85% right in sign). RPBE met it. Trends between faces are barely tested. No measured case had a halogen, a precursor or a large ligand, or was on Mo or a silicide.", "A random 162 steps were searched again on PET-MAD alone, about three times as hard and from another seed. In rev-vdW-DF2 its top was over 0.1 eV lower (about 14% of a typical barrier) in 24, and that much higher in 11. Only 10 of the lower ones were converged saddles that lead to the products, and those were at most 0.5 eV lower.", "As a test of the program alone, VASP made r²SCAN+rVV10 single points on the same structures for 1099 steps of smaller fragments without spin. Its barriers differed from our DFT code's by a mean 0.004 eV (0.6% of their mean size), and by at most 0.03."], "outcome": "The top is a saddle that was converged on DFT's forces, with a negative curvature along its mode. DFT relaxations from its two sides gave the structures before and after it. Those could stop at 0.05 eV/Å, so either may be a shelf and no true minimum.", "top_above_the_reactants_eV": {"rev-vdW-DF2": 0.88, "r²SCAN+rVV10": 1.09, "optB88-vdW": 0.93, "RPBE": 1.15, "range": "0.27 eV, 27% of their mean size (0.21 eV without RPBE)"}, "reaction_energy_eV": {"rev-vdW-DF2": -0.11, "r²SCAN+rVV10": -0.14, "optB88-vdW": -0.05, "RPBE": -0.11, "range": "0.09 eV, 88% of their mean size (0.09 eV without RPBE)", "signs": "agree"}, "rates": {"about": "By transition-state theory, at kT/h over the highest in free energy of the top and the two sides, with no tunnelling, diffusion or count of equivalent paths. Where two fragments meet, a constant is per site, and is to be multiplied by both coverages. The adsorbate's atoms vibrate harmonically on a rigid slab, with imaginary modes and those under 50 cm⁻¹ raised to that, which understates the entropy of what is loosely bound.", "°C": [200, 300, 400], "forward": {"rev-vdW-DF2_zero_point_change_to_the_top_eV": -0.04, "rev-vdW-DF2_prefactor_over_the_top_at_300_°C_per_s": "1.2e+12", "log10_rate_constant_per_s": {"rev-vdW-DF2": [3.1, 4.7, 5.8], "r²SCAN+rVV10": [0.9, 2.9, 4.3], "optB88-vdW": [2.6, 4.3, 5.5], "RPBE": [0.2, 2.3, 3.8], "range": [2.9, 2.4, 2.0], "range_without_RPBE": [2.2, 1.8, 1.5]}}, "backward": {"rev-vdW-DF2_zero_point_change_to_the_top_eV": -0.02, "rev-vdW-DF2_prefactor_over_the_top_at_300_°C_per_s": "1.6e+12", "log10_rate_constant_per_s": {"rev-vdW-DF2": [1.8, 3.6, 4.9], "r²SCAN+rVV10": [-0.7, 1.6, 3.2], "optB88-vdW": [2.0, 3.8, 5.1], "RPBE": [-1.1, 1.3, 2.9], "range": [3.1, 2.5, 2.2], "range_without_RPBE": [2.7, 2.2, 1.9]}}}, "in_rev-vdW-DF2": {"apart": {"SiCl2F*": "Si to 1 Si; Cl to 1 Zr", "SiCl2*": "Si to 2 Si and 1 Zr", "F*": "F to 1 Si and 1 Zr"}, "along_the_path": {"before": {"eV_against_the_top_on_the_structures_mesh": -0.01, "parting_F1–Si2_Å": 1.92, "bonded": "F to 2 Zr; Si to 2 Si and 1 Zr; Cl to 1 Zr"}, "top": {"eV_against_the_top_on_the_structures_mesh": 0.0, "parting_F1–Si2_Å": 2.16, "bonded": "F to 2 Zr; Si to 2 Si and 1 Zr; Cl to 1 Zr"}, "after": {"eV_against_the_top_on_the_structures_mesh": -0.29, "parting_F1–Si2_Å": 3.23, "bonded": "F to 1 Si and 2 Zr; Si to 2 Si and 1 Zr"}}, "at_the_top": {"bonds_to_the_slab_Å": {"F1–Zr(s)": [2.35, 2.35], "Si2–Si(s)": [2.42, 2.42], "Si2–Zr(s)": [3.33], "Cl4–Zr(s)": [2.89]}, "own_bonds_Å": {"F1–Si2": 2.16, "Si2–Cl3": 2.08, "Si2–Cl4": 2.23}, "bader_charge_e": -0.92, "bader_charges_e": {"F1": -0.82, "Si2": 1.32, "Cl3": -0.71, "Cl4": -0.71}, "work_function_eV": {"clean": 4.95, "with_it": 5.18}, "d_band_centre_of_the_bonded_atoms_when_clean_eV": 1.3, "largest_move_of_a_slab_atom_Å": 0.38, "wavenumbers_cm-1": "41i 55 85 113 146 171 190 205 275 290 336 523", "structure_Å": "F1 0.00 0.00 0.49; Si2 1.71 -1.15 1.13; Cl3 1.08 -0.72 3.06; Cl4 3.51 -2.36 1.65; Zr(s) -1.30 -1.22 -1.04; Zr(s) 0.64 1.67 -1.04; Zr(s) 3.66 -2.46 -1.24; Si(s) 2.94 0.21 -0.46; Si(s) 0.92 -2.80 -0.46"}}, "run_times": ["a search for a fragment's poses with the learned potential PET-MAD (58 atoms): 259 s on 16 vCPUs (AMD EPYC).", "a search for a step's saddles with the learned potential PET-MAD (58 atoms): 516 s on 16 vCPUs (Intel Xeon).", "rev-vdW-DF2 search for a saddle and its ends in our DFT code, with the learned potential PET-MAD choosing the steps, 2 runs (58 atoms): 268 to 451 s each on 16 vCPUs (AMD EPYC, Intel Xeon).", "rev-vdW-DF2 relaxation of a slab in our DFT code (54 atoms): 18 s on 16 vCPUs (AMD EPYC).", "rev-vdW-DF2 single point on a slab in our DFT code, with a search for lower electronic states, 3 runs (54 to 58 atoms): 11 to 161 s each on 16 vCPUs (AMD EPYC, Intel Xeon).", "r²SCAN+rVV10 single point on a slab in our DFT code, with a search for lower electronic states, 2 runs (54 to 58 atoms): 89 to 105 s each on 16 vCPUs (Intel Xeon).", "optB88-vdW single point on a slab in our DFT code, with a search for lower electronic states, 2 runs (54 to 58 atoms): 34 to 50 s each on 16 vCPUs (AMD EPYC, Intel Xeon).", "RPBE single point on a slab in our DFT code, with a search for lower electronic states, 2 runs (54 to 58 atoms): 16 to 33 s each on 16 vCPUs (AMD EPYC, Intel Xeon).", "searches for saddles and their ends with a learned potential, and not DFT (58 atoms): 12 s on one shared H100.", "rev-vdW-DF2 force constants of an adsorbate by finite differences in our DFT code (58 atoms): 293 s on 16 vCPUs (Intel Xeon)."]}